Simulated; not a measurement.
{"formula": "Sr2CaWO6", "space_group": "P2_1/c", "property": "relaxed structure and ground state", "method": {"name": "LDA", "program": "dft", "in_general": "The crystal is relaxed with density functional theory in a plane-wave PAW code, using LDA, the local density approximation, with spin. DFT starts from a learned potential's guess (PET-MAD or PET-OMat) where that lies near the starting structure, and from the starting structure too where the guess goes far. A few collinear magnetic orders are tried wherever a moment survives, and the relaxation keeps the starting symmetry unless such an order lowers it. All this is at 0 K, for perfectly ordered crystals, without zero-point energy, spin–orbit coupling, a Hubbard U or long-range dispersion forces.", "caveats": ["Its PAW files were made for PBE, and in tests two programs' LDA formation energies typically differed by 0.01 eV per atom, and by 0.02 in oxides."]}, "values": {"volume_Å3_per_atom": 13.22, "density_g_per_cm3": 6.22, "formation_energy_eV_per_atom": -3.172, "band_gap_eV": 3.16, "least_direct_gap_eV": 3.23, "magnetic_order": "none"}, "structure": {"cell": {"a": 5.66, "b": 5.8, "c": 9.854, "beta": 125.17}, "sites": [["Sr", "4e", 0.2373, 0.0466, 0.7482], ["Ca", "2a", 0, 0, 0], ["W", "2d", 0.5, 0, 0.5], ["O", "4e", 0.186, 0.1872, 0.458], ["O", "4e", 0.2664, 0.7297, 0.4493], ["O", "4e", 0.3592, 0.0298, 0.2718]], "relaxed_in": "LDA", "starting_structure": "a measured one from the Crystallography Open Database", "before_relaxation": {"space_group": "P2_1/c", "cell": {"a": 5.8, "b": 5.813, "c": 10.047, "beta": 125.23}, "sites": [["Sr", "4e", 0.2488, 0.0358, 0.7498], ["Ca", "2a", 0, 0, 0], ["W", "2d", 0.5, 0, 0.5], ["O", "4e", 0.181, 0.169, 0.458], ["O", "4e", 0.299, 0.717, 0.46], ["O", "4e", 0.355, 0.018, 0.276]]}}, "measured": ["Measured at 293 K: a = 5.800 Å, b = 5.813 Å, c = 10.047 Å and β = 125.23° (Madariaga et al., Acta Crystallographica B, 2010; COD 2104688). The relaxed volume is 4.4% smaller. In the measured cell, the relaxed fractional coordinates put every atom within 0.18 Å of its measured place."], "notes_on_the_results": {"notes": ["Relaxed Sr₂CaWO₆: space group P2_1/c, 20 atoms in the primitive cell, 13.22 Å³ per atom, 6.22 g/cm³", "Neighbours: Sr has 8 O at 2.44 to 2.87 Å [2 more O at 3.30 to 3.39 Å]. Ca has 6 O (4 at 2.25 and 2 at 2.27 Å) [CaO₆ octahedron]. W has 6 O (4 at 1.91 and 2 at 1.92 Å) [WO₆ octahedron]. O1 has 1 W at 1.91 Å, 1 Ca at 2.25 Å and 3 Sr (1 at 2.47, 1 at 2.73 and 1 at 2.82 Å). O2 has 1 W at 1.92 Å, 1 Ca at 2.27 Å and 3 Sr (1 at 2.48, 1 at 2.68 and 1 at 2.87 Å). O3 has 1 W at 1.91 Å, 1 Ca at 2.25 Å and 2 Sr at 2.44 and 2.53 Å. The shortest Sr–Ca distance is 3.30 Å, Sr–W 3.32 Å and Sr–Sr 3.97 Å.", "DFT ends in this structure both from the starting structure and from a learned potential's guess.", "Formation energy: −3.172 eV per atom, from fcc Sr (space group Fm-3m), fcc Ca (space group Fm-3m), bcc W (space group Im-3m) and O₂ molecules.", "Magnetism: no moments survive from a start with parallel spins.", "Band gap (LDA): 3.16 eV, indirect, from a point near k = (0.03, 0.37, 0.17) to Γ. The least direct gap is 3.23 eV, at Γ. Here k is in the reciprocal axes of the conventional cell."]}, "run_times": {"this_calculation": ["LDA single point, 3 runs (20 atoms): from 11 s (36 k-points, spin-polarised) to 14 s (150 k-points) on 4 vCPUs (AMD EPYC), summing to 37 s.", "LDA relaxation, 2 runs (20 atoms, 5 steps): 10 s (24 k-points) and 12 s (36 k-points) on 4 vCPUs (AMD EPYC).", "LDA single point with band energies (20 atoms, 36 k-points, bands at 97 k-points): 7 s on 16 vCPUs (AMD EPYC).", "LDA single point with band energies (20 atoms, 36 k-points, bands at 42 k-points): 14 s on 4 vCPUs (AMD EPYC).", "Together these used 6.7 vCPU-minutes."]}}